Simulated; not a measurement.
{"formula": "Cr3PdB3", "space_group": "Cmcm", "property": "magnetocrystalline anisotropy and orbital moments", "method": {"name": "r²SCAN with spin–orbit coupling, in the projected form, by second variation, summed by tetrahedra, without the spins' canting", "program": "dft", "known_error": "On 20 ferromagnetic metals in our tests, given their measured structures and orders, it had the measured easy direction for 16 and the anisotropy constant within a factor of two for 10, but another order can reverse its sign. r²SCAN has no unique form for spins that can tilt. On 60 random magnets with small cells, in the DFT code but with smearing, older PAW data and coarser k-meshes, the spin–orbit part in its multicollinear form, which we trust less, differed from the projected form's by a median of 21%, and had the other sign for 6."}, "notes": ["The anisotropy is for 0 K, and includes the dipolar energy. We haven't tested the orbital moments against measurements.", "The remaining notes are on the crystal's structure and ground state.", "r²SCAN puts the magnetic metals Cr, Fe and Co too low in energy beside many of their compounds, so one that has been made can seem unstable, most of all where that element is among its competing phases.", "r²SCAN can give a metal moments that are too large, or that the real one lacks, and can choose the wrong order."], "structure": {"cell": {"a": 3.176, "b": 8.191, "c": 10.811}, "sites": [["Cr", "4c", 0, 0.0037, 0.25], ["Cr", "8f", 0, 0.2906, 0.1189], ["Pd", "4a", 0, 0, 0], ["B", "4c", 0, 0.7155, 0.25], ["B", "8f", 0, 0.4038, 0.6168]], "relaxed_in": "r²SCAN", "starting_structure": "a guess, made by putting other elements into a known structure and scaling its cell"}, "values": {"anisotropy_constant_MJ_per_m3": 1.09, "anisotropy_energy_meV_per_magnetic_atom": 0.16, "easy_axis": "a", "hard_axis": "c", "direction_is_clear_of_the_k_point_error": true, "orbital_moments_μB": {"spins along a": {"Cr1": -0.007, "Cr2": -0.009}, "spins along b": {"Cr1": -0.008, "Cr2": -0.009}}}, "ground_state": {"method": "r²SCAN", "program": "dft", "energy_above_hull_meV_per_atom": 191, "magnetic_order": "antiferromagnetic"}, "notes_on_the_results": {"notes": ["In the calculated order, spins are opposed in all of the Cr1–Cr2 pairs at 2.75 Å and in none of the Cr2–Cr2 pairs at 2.83 Å. An element's sites are numbered as they come in the structure. The real crystal's pattern can be another.", "Spin–orbit coupling is added to the collinear state by second variation. In r²SCAN the spin moments within atomic spheres are Cr1 ±2.06, Cr2 ±2.32, B1 ±0.04 μB.", "The easiest direction is a. Spins along b cost 0.160 meV per magnetic atom more, and along c, the hardest, 0.196. The barrier between the first two is K = 1.09 MJ/m³, to within about 0.02 from the k-points and how they are summed.", "In meV per magnetic atom, the energy along b less that along a is made of +0.126 from spin–orbit coupling in second variation with smearing, +0.002 from removing the smearing and +0.032 from the dipolar fields between the atoms (without a sample's shape). Half the change in each element's spin–orbit energy is Cr +0.028, Pd +0.099, B +0.000. That splits what two elements cause together equally between them, and would add up to the first part if second order were exact.", "Orbital moments are means over a site's atoms, projected on orthogonalised (Löwdin) atomic orbitals, in second variation, and positive where parallel to the atom's spin.", "The dipolar part is summed over the spin density of the run without spin–orbit coupling. It leaves out each atom's field on itself, taking an atom to be all the points that lie nearest to it. With touching spheres as the atoms, it would be +0.031 meV per magnetic atom, in place of +0.032.", "In its projected form, r²SCAN sees the spin density only along the direction that is being tested, so a tilt of the spins away from that direction has no exchange field. Symmetry lets the spins cant when they lie along some of these directions. The projected form leaves out the energy of that canting, which can exceed the whole anisotropy, and reverse its sign.", "The finest k-mesh has 8,748 points. The directions' energies are summed on it by tetrahedra, which have no smearing but converge more slowly with the k-mesh. The density, the spin and orbital moments and the elements' shares have a Gaussian smearing of 0.1 eV. The PAW data and the cutoff, of 528 eV, are the defaults of the DFT code."]}, "run_times": {"this_property": ["r²SCAN single point (14 atoms, 324 k-points, spin-polarised): 17 s on 8 vCPUs (Intel Xeon).", "NumPy and SciPy, dipolar sum over the spin density: 3 s on 8 vCPUs (Intel Xeon).", "r²SCAN single point with force-theorem magnetic anisotropy, continued from the converged state, 2 runs (14 atoms, 324 k-points, spin-polarised): 3.6 min (2,592-point k-mesh for the non-self-consistent bands) and 8.5 min (8,748-point k-mesh for the non-self-consistent bands) on 8 vCPUs (Intel Xeon).", "Together these used 1.7 vCPU-hours."]}}